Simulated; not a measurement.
{"formula": "YSc2Ag", "space_group": "Pnma", "property": "optical response and colour of a metal", "method": {"name": "r²SCAN", "program": "dft", "known_error": "In our tests on 21 metals, its reflectance near 633 nm missed the measured one by 4 percentage points in the median, but by 19 to 28 in copper, TiN and AuAl₂, and in an earlier test by 38 in VN."}, "notes": ["The spectrum is that of independent particles, without local fields or spin–orbit coupling. The free electrons' damping isn't calculated, but taken as 0.1 eV. The transitions between bands are smeared by 0.1 eV, and their lifetimes, which would smooth peaks and dips, are left out.", "A reflectance is a flat surface's at normal incidence, and the colour is that of its mirror reflection in daylight. They and ε are means over polarisations. The film is free-standing and has that mean ε, and the sunlight is AM1.5G. The sphere is far smaller than the wavelength, and a value for a range is a mean over photon energy.", "r²SCAN puts the filled d bands of Ag too high, so any transitions from them begin too low, in a true metal by some tenths of an eV.", "The lowest plasmon is taken as the first energy at which ε₁ rises through zero with an ε₂ under 2, or under 5 if that zero is sharp. The strongest peak of energy loss can lie far higher. Over 8 eV ε₁ often grazes zero, so the plasmon can be many eV wide, and another zero could have counted. Its energy hasn't been tested against measurement."], "values": {"unscreened_plasma_energy_of_free_electrons_eV": 1.33, "least_unscreened_plasma_energy_over_polarisations_eV": 1.14, "polarisation_of_plasmon_and_onset": "along c", "lowest_plasmon_eV": 12.09, "interband_onset_eV": null, "reflectance_percent": {"450 nm": 50, "550 nm": 56, "633 nm": 57, "650 nm": 56}, "permittivity_at_633_nm": {"ε1": -4.0, "ε2": 18}, "interband_ε2": {"0.5 eV": 61, "0.75 eV": 42, "1 eV": 40, "1.25 eV": 29, "1.5 eV": 24, "2 eV": 18, "3 eV": 7.4, "5 eV": 4.1}, "plasmonic_quality_−ε1/ε2_at_633_nm": 0.22, "colour_CIELAB": {"L*": 80, "a*": -1, "b*": 5, "C*": 6}, "sunlight_absorbed_by_an_opaque_piece_percent": 43, "daylight_through_a_10_nm_film_percent": 29, "width_of_hyperbolic_range_eV": 0.0, "absorption_of_a_small_sphere_in_water_um2_per_um3": {"400 to 700 nm": 24, "700 to 1350 nm": 5.6}, "mean_interband_ε2_from_800_to_2500_nm": 37}, "structure": {"cell": {"a": 6.438, "b": 9.884, "c": 6.201}, "sites": [["Y", "4c", 0.0119, 0.25, 0.1059], ["Sc", "8d", 0.1745, 0.5378, 0.3152], ["Ag", "4c", 0.0914, 0.25, 0.5765]], "relaxed_in": "r²SCAN", "starting_structure": "a calculated one from the Alexandria database"}, "ground_state": {"method": "r²SCAN", "program": "dft", "energy_above_hull_meV_per_atom": 61, "magnetic_order": "none"}, "notes_on_the_results": {"notes": ["The free electrons' plasma energy is 1.33 eV (1.3 along a, 1.1 along b and 1.5 along c). The plasmon is given for light polarised along c, where the crystal conducts best. That polarisation's ε₁ first rises through zero at 0.33 eV, but with an ε₂ of 70 that is too damped to count as a plasmon. The lowest zero that is sharp, or has little loss, is the plasmon at 12.09 eV.", "Up to 8 eV, the mean ε₂ of the transitions between bands has a local peak of 6.2 at 6.7 eV. For light polarised along c, the ε₂ of the transitions between bands is already over 1 at 0.3 eV, the lowest energy that is looked at, so no onset is given. A clear window, in which it stays under 1 just above the plasmon, is looked for only where the plasmon lies under 5 eV.", "At 633 nm, by axis, ε is −7.6 + 20i along a, −4.5 + 16i along b and 0.18 + 19i along c. Depending on the polarisation, it reflects 62% along a, 56% along b and 52% along c, a contrast of 10 points.", "The absorption of a small sphere of it in water has no strong, clear peak between 0.5 and 5 eV, but rises to 87 μm² per μm³ by 5 eV. The sphere's plasmon needs ε₁ near −3.5 and a small ε₂.", "From 0.96 eV to 1.48 eV, ε₁ is negative for one polarisation and positive for another, and that is the widest of several such stretches. But to count as hyperbolic it has to be larger in size than ε₂ in both, and no such range is 0.05 eV wide. Within that stretch it comes nearest at 1.04 eV, where ε is −2.2 + 41i along a, −4.3 + 40i along b and 3.1 + 31i along c."]}, "run_times": {"this_property": ["r²SCAN single point with independent-particle optics (16 atoms, 150 k-points, 75-point k-mesh for the optics, 275 bands, k·p interpolation between the k-points): 78 s on 4 vCPUs (AMD EPYC)."]}}